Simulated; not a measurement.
{"formula": "CsZnPO4", "space_group": "Pnma", "property": "relaxed structure and formation energy", "method": {"name": "r²SCAN", "program": "dft", "known_error": "On oxides and halides in our tests, it missed measured formation enthalpies by 0.07 eV per atom and volumes by 1% on average. Its competing phases and elements may have used any of our builds. Put on one zero, their energies agreed within 0.13 meV per atom in nine of ten, but about one magnetic run in fifty ended in another state."}, "notes": ["DFT took every step of the relaxation. No distortion of lower symmetry was looked for, except any that an order of spins or orbitals brings, so the crystal may be unstable against one.", "The hull is built from a list of measured and predicted phases of these elements, in the same method. Most of those were relaxed by a learned potential and then loosely by DFT, which in a few left the potential's cell as it was.", "A label such as O1 counts that element's sites, in the structure's order.", "The formation energy is relative to bcc Cs, hcp Zn, black P (measured enthalpies usually start from red P or else from white P, which lies higher) and O₂ molecules.", "The gap in r²SCAN is typically 20 to 30% too narrow, by our tests."], "caution": "Some of these results are doubtful; see the notes after them.", "structure": {"cell": {"a": 8.806, "b": 5.523, "c": 9.723}, "sites": [["Cs", "4c", 0.0046, 0.25, 0.2084], ["Zn", "4c", 0.3231, 0.25, 0.9175], ["P", "4c", 0.2129, 0.25, 0.5775], ["O", "4c", 0.0398, 0.25, 0.5782], ["O", "4c", 0.2764, 0.25, 0.7238], ["O", "8d", 0.2257, 0.5245, 1.0015]], "relaxed_in": "r²SCAN", "before_relaxation": {"source": "a calculated one from the Materials Project", "space_group": "Pnma", "cell": {"a": 9.195, "b": 5.587, "c": 9.77}, "sites": [["Cs", "4c", 0.0122, 0.25, 0.1906], ["Zn", "4c", 0.3376, 0.25, 0.9043], ["P", "4c", 0.2125, 0.25, 0.5726], ["O", "4c", 0.049, 0.25, 0.6053], ["O", "4c", 0.3042, 0.25, 0.7051], ["O", "8d", 0.2423, 0.5255, 0.9875]]}}, "values": {"formation_energy_eV_per_atom": -2.302, "energy_above_hull_meV_per_atom": 15, "cohesive_energy_eV_per_atom": 4.72, "band_gap_eV": 4.78, "gap_is_direct": true, "least_direct_gap_eV": 4.78, "density_g_per_cm3": 4.12, "volume_Å3_per_atom": 16.89, "magnetic_order": "none", "dimensions_of_bonding": 3, "is_polar": false, "nearest_neighbours_Å": {"P–O": 1.52, "Zn–O": 1.91, "Cs–O": 3.14}, "neighbours": {"Cs": "11 O at 3.14 to 3.77 Å and 2 Zn at 3.75 Å [2 more O at 3.91 Å]", "Zn": "4 O (1 at 1.91, 2 at 1.92 and 1 at 1.93 Å) [ZnO₄ tetrahedron, angles 104 to 116°]", "P": "4 O (1 at 1.52, 1 at 1.53 and 2 at 1.55 Å)", "O1": "1 P at 1.52 Å, 1 Zn at 1.91 Å (P–O–Zn 179°) and 3 Cs (2 at 3.48 and 1 at 3.61 Å)", "O2": "1 P at 1.53 Å, 1 Zn at 1.93 Å (P–O–Zn 171°) and 4 Cs (2 at 3.37 and 2 at 3.77 Å)", "O3": "1 P at 1.55 Å, 1 Zn at 1.92 Å (P–O–Zn 133°) and 2 Cs at 3.14 and 3.18 Å"}, "shortest_distances_of_other_pairs_Å": {"Cs–P": 3.78}, "lowest_mixture_of_other_formulas": [{"formula": "CsZn4(PO4)3", "space_group": "Pccn", "share_of_atoms": 0.571, "formation_energy_eV_per_atom": -2.197, "structure_is_by_analogy": true}, {"formula": "Cs4P2O7", "space_group": "P6_3/mmc", "share_of_atoms": 0.371, "formation_energy_eV_per_atom": -2.413, "structure_is_by_analogy": true}, {"formula": "ZnO", "space_group": "P6_3mc", "share_of_atoms": 0.057, "formation_energy_eV_per_atom": -1.636, "structure_is_from": "the Materials Project"}], "energy_above_that_mixture_meV_per_atom": -57}, "measured": ["Measured: volume 16.92 Å³/atom (diffraction)."], "notes_on_the_results": {"notes": ["Through its 4 O, Zn shares corners with 4 P. Through its 4 O, P shares corners with 4 Zn. That count leaves out Cs.", "Started from a learned potential's guess instead, DFT ends with 28 of the 28 atoms over 0.15 Å from the places that are given, by up to 0.65 Å for O, in a cell that is strained by up to 2%. That is 21 meV lower for all 28 atoms together.", "The crystal lies 15 meV per atom above another structure of this formula, one from the Materials Project in space group P2_1/c. That structure has a formation energy of −2.316 eV per atom and 16.6 Å³ per atom, and is listed with 56 atoms in its primitive cell. On its own mesh of k-points, that structure's gap is 4.8 eV in r²SCAN. The Materials Project or the COD lists a sample in that space group.", "No moments survive from a start with parallel spins.", "The band gap is direct, at Γ. The valence bands are as high at a point near k = (0.35, 0, 0), to within 0.01 eV. Here k is in the reciprocal axes of the conventional cell."]}, "run_times": {"relaxation_and_ground_state": ["The learned potential PET-MAD, first guess at the structure, which DFT may not use (28 atoms): 29 s on 4 vCPUs (Intel Xeon).", "r²SCAN single point, 2 runs (28 atoms, 24 k-points, spin-polarised): 32 s each on 4 vCPUs (AMD EPYC).", "r²SCAN single point, 2 runs (28 atoms, 90 k-points): 11 s each on 16 vCPUs (AMD EPYC).", "r²SCAN relaxation, 2 runs (28 atoms, 24 k-points): 9 s (3 steps) and 17 s (8 steps) on 16 vCPUs (AMD EPYC).", "r²SCAN relaxation (28 atoms, 12 k-points, 8 steps): 28 s on 4 vCPUs (AMD EPYC).", "r²SCAN single point with band energies, 2 runs (28 atoms, 24 k-points): 14 s (bands at 23 k-points) and 19 s (bands at 58 k-points) on 16 vCPUs (AMD EPYC).", "Together these used 30 vCPU-minutes."]}}